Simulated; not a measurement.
{"formula": "Sm8CrTe13Cl", "space_group": "Cmc2_1", "property": "Bader charges", "method": {"name": "r²SCAN+rVV10, with Bader's analysis of the density", "program": "our DFT code", "known_error": "In our tests on ten compounds of lanthanides with 4f in the core, our DFT code's charge on the lanthanide was 0.03 to 0.08 e higher than VASP's, and no other element's differed by more."}, "notes": ["Sites are numbered by element in the order of the structure's list, and are given only where an element's atoms differ by 0.05 e or more.", "A Bader charge is not an oxidation state: in a salt it's usually smaller, and in an alloy it also counts how the atoms share the space.", "Our own script averages the atoms' charges, and gives any maximum of the density on a bond between two like atoms of a non-metal or metalloid to those atoms.", "Electrons between the atoms, as in an electride, count as an atom's unless the density has a maximum there.", "The values leave out spin–orbit coupling.", "The remaining notes are on the crystal's structure and ground state.", "Sm is calculated as trivalent, with its 4f electrons held in the core, so their moment and levels are left out. Its PAW file is pslibrary's, regenerated with an added f projector that was set by agreement with VASP.", "The ground state's values with spin–orbit coupling are our DFT code's without it, plus the changes that VASP finds in r²SCAN, since our DFT code can't add it with our PAW files that hold 4f electrons in the core.", "r²SCAN+rVV10 can give a metal moments that are too large, or that the real one lacks, and can choose the wrong order."], "caution": "The crystal's structure or ground state is in some doubt; see the notes after the results.", "values": {"mean_charges_e": {"Sm": 1.74, "Cr": 1.05, "Te": -1.09, "Cl": -0.8}, "charges_of_unlike_sites_e": {"Sm1": 1.75, "Sm2": 1.73, "Sm3": 1.74, "Sm4": 1.72, "Sm5": 1.72, "Sm6": 1.7, "Sm7": 1.73, "Sm8": 1.81, "Te1": -1.13, "Te2": -1.15, "Te3": -1.13, "Te4": -0.9, "Te5": -1.08, "Te6": -0.93, "Te7": -1.14, "Te8": -1.14, "Te9": -1.06, "Te10": -1.12, "Te11": -1.13, "Te12": -1.13, "Te13": -1.13}, "mean_basin_volumes_Å3": {"Sm": 19.5, "Cr": 12.3, "Te": 37.3, "Cl": 23.6}}, "structure": {"cell": {"a": 4.235, "b": 26.707, "c": 23.944}, "sites": [["Sm", "4a", 0, 0.0179, 0], ["Sm", "4a", 0, 0.0524, 0.3333], ["Sm", "4a", 0, 0.1072, 0.1617], ["Sm", "4a", 0, 0.1482, 0.4949], ["Sm", "4a", 0, 0.2746, 0.1826], ["Sm", "4a", 0, 0.3072, 0.5097], ["Sm", "4a", 0, 0.3676, 0.3426], ["Sm", "4a", 0, 0.4403, 0.1745], ["Cr", "4a", 0, 0.2913, 0.8366], ["Te", "4a", 0, 0.0626, 0.7769], ["Te", "4a", 0, 0.1306, 0.9408], ["Te", "4a", 0, 0.1441, 0.6363], ["Te", "4a", 0, 0.1732, 0.2734], ["Te", "4a", 0, 0.203, 0.7798], ["Te", "4a", 0, 0.2438, 0.4003], ["Te", "4a", 0, 0.2743, 0.0427], ["Te", "4a", 0, 0.3047, 0.6425], ["Te", "4a", 0, 0.3769, 0.8968], ["Te", "4a", 0, 0.4146, 0.5629], ["Te", "4a", 0, 0.4338, 0.037], ["Te", "4a", 0, 0.4498, 0.7359], ["Te", "4a", 0, 0.4819, 0.3989], ["Cl", "4a", 0, 0.0007, 0.6304]], "relaxed_in": "r²SCAN+rVV10", "starting_structure": "a measured one from the Crystallography Open Database"}, "ground_state": {"method": "r²SCAN+rVV10", "program": "our DFT code", "energy_above_hull_meV_per_atom": 0, "magnetic_order_without_4f_moments": "ferromagnetic", "kind_of_order_is_decided_in_this_method": false}, "notes_on_the_results": {"notes": ["The remaining notes are on the crystal's structure and ground state.", "The magnetic order is undecided, since the lowest states are too close to rank with confidence.", "The ground state's bands, in r²SCAN+rVV10, touch or overlap only slightly, and that functional can close a real gap."]}, "run_times": {"this_property": ["Our DFT code, r²SCAN+rVV10 single point with Bader charges (46 atoms, 96 k-points, spin-polarised): 22 min on 16 vCPUs (AMD EPYC)."]}}